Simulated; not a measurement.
{"formula": "CaTi2Sb2O", "space_group": "P4/mmm", "property": "electric field gradients and quadrupole couplings", "method": {"name": "r²SCAN", "program": "dft", "known_error": "In our tests on 74 crystals, none a known magnet or with a U, 83 quadrupole couplings lay typically 10% from the measured ones, but small ones can be far off, and in four salts with nearly degenerate d orbitals Fe's Mössbauer splittings were mostly 1.6 to 3 times too large."}, "notes": ["The gradients are for atoms at rest. Vzz is the tensor's principal value of largest size. A coupling is the size of eQVzz/h, for the isotope's tabulated quadrupole moment Q (Stone, IAEA, INDC(NDS)-0833, 2021).", "Spin–orbit coupling is left out, which can move the gradients at and beside Sb. In our tests it moved some heavy elements' by next to nothing, and Bi's in Bi₂Se₃ by over half.", "The remaining notes are on the crystal's structure and ground state.", "r²SCAN can give a metal moments that are too large, or that the real one lacks, and can choose the wrong order."], "caution": "Some of these results are doubtful; see the notes after them.", "values": {"sites": {"Ca": {"Vzz_1e21_V_per_m2": 0.38, "asymmetry": 0.24, "isotope": "43Ca", "quadrupole_coupling_size_MHz": 0.378, "highest_NQR_line_MHz": 0.081}, "Ti": {"Vzz_1e21_V_per_m2": 7.67, "asymmetry": 0.17, "isotope": "49Ti", "quadrupole_coupling_size_MHz": 45.8, "highest_NQR_line_MHz": 9.78}, "Sb": {"Vzz_1e21_V_per_m2": -1.29, "asymmetry": 0.0, "Vzz_axis": "along c", "isotope": "121Sb", "quadrupole_coupling_size_MHz": 17.0, "highest_NQR_line_MHz": 5.09}, "O": {"Vzz_1e21_V_per_m2": -1.06, "asymmetry": 0.1, "isotope": "17O", "quadrupole_coupling_size_MHz": 0.654, "highest_NQR_line_MHz": 0.196}}}, "structure": {"cell": {"a": 4.056, "c": 7.747}, "sites": [["Ca", "1a", 0, 0, 0], ["Ti", "2e", 0, 0.5, 0.5], ["Sb", "2h", 0.5, 0.5, 0.2357], ["O", "1b", 0, 0, 0.5]], "relaxed_in": "r²SCAN", "starting_structure": "a calculated one, made by putting other elements into a structure from the Materials Project or the Crystallography Open Database and relaxing it with the learned potential PET-OMat"}, "ground_state": {"method": "r²SCAN", "program": "dft", "energy_above_hull_meV_per_atom": 49, "magnetic_order": "antiferromagnetic"}, "notes_on_the_results": {"notes": ["At Sb, a coarser mesh of k-points changes the gradient by 8%.", "By Löwdin's projections, Sb's p orbital along the axis of Vzz holds 1.30 electrons, and the two across it 1.34 each on average. These counts move charge from anions to cations, so they compare only between sites with like neighbours, and to about 0.03 electron. In our tests an imbalance of under 0.2 electron followed the gradient poorly.", "At Ca, Ti and O, a coarser mesh of k-points may change the gradient by up to a quarter, or by 0.04 × 10²¹ V/m² where it is small.", "The gradients are those of the magnetic state, whose order, uneven filling of the orbitals or slight distortion can give a site a gradient or an asymmetry that the structure's symmetry forbids. Where it makes a site's atoms differ, the largest is given. Vzz runs from −1.29 to +0.15 at Sb. An NQR line leaves out the hyperfine field of that order, which would split it.", "The remaining notes are on the crystal's structure and ground state.", "In its magnetic order, a distortion shifts atoms by up to 0.03 Å, which is averaged out in the structure that is given.", "The ground state's bands, in r²SCAN, touch or overlap only slightly, and that functional can close a real gap."]}, "run_times": {"this_property": ["r²SCAN single point with electric field gradients, 2 runs (24 atoms, spin-polarised): 30 s (200 k-points) and 52 s (432 k-points) on 16 vCPUs (AMD EPYC).", "r²SCAN single point (24 atoms, 200 k-points, spin-polarised): 40 s on 16 vCPUs (AMD EPYC).", "Together these used 33 vCPU-minutes."]}}